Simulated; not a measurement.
{"material": "amorphous Si₀.₆Lu₀.₄O₁.₈ on 4H-SiC", "family": "amorphous insulators on GaN and silicon carbide", "design": {"channel": "4H-SiC", "host": "Si", "guest": "Lu", "share": 0.4, "nitrogen": 0}, "what": "one periodic stack of amorphous Si₀.₆Lu₀.₄O₁.₈ and 4H-SiC(0001), with two interfaces", "formula": "Lu14C120H24O75Si141", "method": "Quenched from the melt with the learned potential PET-MAD, and partly relaxed in r²SCAN with the channel's inner planes held. The barriers use this stack's line-up, HSE06 edges for the channel, and dielectric-dependent PBE0 edges for the vibrating glass. The channel is two mirrored halves, whose backs are capped with hydrogen and face each other across a gap.", "check_against_measurements": {"summary": "Barriers for holes were compared with 18 photoemission values from three groups, mostly of simple oxides on GaN. A change of insulator within one group's values was 0.63 eV off, against 1.03 eV for predicting no change, but among the metal oxides alone it was hardly better than predicting no change. Barriers for electrons failed the same check (1.6 eV off, no better than no change), and oxynitrides, the interface's own dipole and the other properties are unchecked.", "properties": {"barrier for holes": {"bar": "missed, with an error in a change of 0.63 eV, where 0.5 was allowed and predicting no change gives 1.03", "least_change_taken_as_resolved": "0.65 eV"}}, "failed": {"barrier for electrons": "an error in a change of 1.63 eV, against a bar of 0.50 and 1.60 for predicting no change"}}, "caveats": ["The hybrid's gaps of these glasses can miss those of real films by about 2 eV either way. Silica's is 9.9 eV against a measured 8.9 (Afanas'ev and Stesmans, 2000), and MgO's barriers on GaN are 2.3 eV for holes and 0.1 for electrons, against a measured 1.2 and 2.8 (Supardan and colleagues, 2019)."], "caution": "Some of these results are doubtful; see the notes after them.", "against_photoemission": "This very pair wasn't compared. In the check's SiO₂ on 4H-SiC, the insulator's conduction edge over the channel's valence edge is 0.13 eV above one group's measured value, and the barrier for holes is 0.88 eV above one group's measured value. This design may miss by another amount.", "quench_ps": 13.8, "barriers_ev": {"electrons": 1.557, "holes": 2.838}, "r2scan_gap_at_one_k_point_ev": 2.625, "largest_force_left_ev_angstrom": 0.62, "structure_from_learned_potential": {"lattice_angstrom": [[9.228, 5.328, 0.0], [-9.228, 5.328, 0.0], [0.0, 0.0, 45.69]], "sites_fractional": [["Si", 0.0001, 0.5029, 0.5976], ["Si", 0.1683, 0.8379, 0.5996], ["Si", 0.9993, 0.0028, 0.6018], ["Si", 0.1643, 0.3378, 0.5986], ["Si", 0.3364, 0.6722, 0.6009], ["Si", 0.336, 0.168, 0.5998], ["Si", 0.4961, 0.4997, 0.5986], ["Si", 0.667, 0.8376, 0.5993], ["Si", 0.4992, 0.002, 0.5964], ["Si", 0.6685, 0.3416, 0.601], ["Si", 0.8275, 0.6677, 0.5994], ["Si", 0.8342, 0.1686, 0.597], ["C", 0.1684, 0.6708, 0.5868], ["C", 0.3322, 0.0023, 0.5844], ["C", 0.168, 0.1701, 0.5877], ["C", 0.3306, 0.5033, 0.5858], ["C", 0.4998, 0.8355, 0.5851], ["C", 0.5009, 0.334, 0.586], ["C", 0.6635, 0.6685, 0.5856], ["C", 0.8354, 0.0022, 0.5856], ["C", 0.667, 0.1723, 0.5865], ["C", 0.833, 0.5035, 0.5858], ["C", 0.9987, 0.8351, 0.5875], ["C", 1.0, 0.3361, 0.5839], ["Si", 0.1674, 0.6677, 0.5449], ["Si", 0.3327, 0.0002, 0.5439], ["Si", 0.1669, 0.1672, 0.5452], ["Si", 0.3327, 0.5008, 0.5446], ["Si", 0.4996, 0.833, 0.5443], ["Si", 0.5003, 0.333, 0.5447], ["Si", 0.6661, 0.6671, 0.5446], ["Si", 0.834, 0.0, 0.5445], ["Si", 0.6667, 0.1683, 0.5445], ["Si", 0.8328, 0.5004, 0.5445], ["Si", 0.9996, 0.8336, 0.5453], ["Si", 0.0004, 0.3338, 0.5436], ["C", 0.1667, 0.5, 0.531], ["C", 0.3333, 0.8333, 0.531], ["C", 0.1667, 1.0, 0.531], ["C", 0.3333, 0.3333, 0.531], ["C", 0.5, 0.6667, 0.531], ["C", 0.5, 0.1667, 0.531], ["C", 0.6667, 0.5, 0.531], ["C", 0.8333, 0.8333, 0.531], ["C", 0.6667, 1.0, 0.531], ["C", 0.8333, 0.3333, 0.531], ["C", 0.0, 0.6667, 0.531], ["C", 0.0, 0.1667, 0.531], ["Si", 0.1667, 0.5, 0.4896], ["Si", 0.3333, 0.8333, 0.4896], ["Si", 0.1667, 1.0, 0.4896], ["Si", 0.3333, 0.3333, 0.4896], ["Si", 0.5, 0.6667, 0.4896], ["Si", 0.5, 0.1667, 0.4896], ["Si", 0.6667, 0.5, 0.4896], ["Si", 0.8333, 0.8333, 0.4896], ["Si", 0.6667, 1.0, 0.4896], ["Si", 0.8333, 0.3333, 0.4896], ["Si", 0.0, 0.6667, 0.4896], ["Si", 0.0, 0.1667, 0.4896], ["C", 0.1667, 0.6667, 0.4758], ["C", 0.3333, 0.0, 0.4758], ["C", 0.1667, 0.1667, 0.4758], ["C", 0.3333, 0.5, 0.4758], ["C", 0.5, 0.8333, 0.4758], ["C", 0.5, 0.3333, 0.4758], ["C", 0.6667, 0.6667, 0.4758], ["C", 0.8333, 0.0, 0.4758], ["C", 0.6667, 0.1667, 0.4758], ["C", 0.8333, 0.5, 0.4758], ["C", 0.0, 0.8333, 0.4758], ["C", 0.0, 0.3333, 0.4758], ["Si", 0.1667, 0.6667, 0.4345], ["Si", 0.3333, 0.0, 0.4345], ["Si", 0.1667, 0.1667, 0.4345], ["Si", 0.3333, 0.5, 0.4345], ["Si", 0.5, 0.8333, 0.4345], ["Si", 0.5, 0.3333, 0.4345], ["Si", 0.6667, 0.6667, 0.4345], ["Si", 0.8333, 0.0, 0.4345], ["Si", 0.6667, 0.1667, 0.4345], ["Si", 0.8333, 0.5, 0.4345], ["Si", 0.0, 0.8333, 0.4345], ["Si", 0.0, 0.3333, 0.4345], ["C", 1.0, 0.5, 0.4208], ["C", 0.1667, 0.8333, 0.4208], ["C", 0.0, 0.0, 0.4208], ["C", 0.1667, 0.3333, 0.4208], ["C", 0.3333, 0.6667, 0.4208], ["C", 0.3333, 0.1667, 0.4208], ["C", 0.5, 0.5, 0.4208], ["C", 0.6667, 0.8333, 0.4208], ["C", 0.5, 1.0, 0.4208], ["C", 0.6667, 0.3333, 0.4208], ["C", 0.8333, 0.6667, 0.4208], ["C", 0.8333, 0.1667, 0.4208], ["Si", 1.0, 0.5, 0.3794], ["Si", 0.1667, 0.8333, 0.3794], ["Si", 0.0, 0.0, 0.3794], ["Si", 0.1667, 0.3333, 0.3794], ["Si", 0.3333, 0.6667, 0.3794], ["Si", 0.3333, 0.1667, 0.3794], ["Si", 0.5, 0.5, 0.3794], ["Si", 0.6667, 0.8333, 0.3794], ["Si", 0.5, 1.0, 0.3794], ["Si", 0.6667, 0.3333, 0.3794], ["Si", 0.8333, 0.6667, 0.3794], ["Si", 0.8333, 0.1667, 0.3794], ["C", 0.1667, 0.6667, 0.3656], ["C", 0.3333, 0.0, 0.3656], ["C", 0.1667, 0.1667, 0.3656], ["C", 0.3333, 0.5, 0.3656], ["C", 0.5, 0.8333, 0.3656], ["C", 0.5, 0.3333, 0.3656], ["C", 0.6667, 0.6667, 0.3656], ["C", 0.8333, 0.0, 0.3656], ["C", 0.6667, 0.1667, 0.3656], ["C", 0.8333, 0.5, 0.3656], ["C", 0.0, 0.8333, 0.3656], ["C", 0.0, 0.3333, 0.3656], ["H", 0.1667, 0.6667, 0.3421], ["H", 0.3333, 0.0, 0.3421], ["H", 0.1667, 0.1667, 0.3421], ["H", 0.3333, 0.5, 0.3421], ["H", 0.5, 0.8333, 0.3421], ["H", 0.5, 0.3333, 0.3421], ["H", 0.6667, 0.6667, 0.3421], ["H", 0.8333, 0.0, 0.3421], ["H", 0.6667, 0.1667, 0.3421], ["H", 0.8333, 0.5, 0.3421], ["H", 0.0, 0.8333, 0.3421], ["H", 0.0, 0.3333, 0.3421], ["Si", 0.0021, 0.501, 0.0025], ["Si", 0.1697, 0.8347, 0.9998], ["Si", 0.0018, 0.0083, 0.9986], ["Si", 0.1664, 0.3352, 0.0005], ["Si", 0.3352, 0.6723, 0.9996], ["Si", 0.3351, 0.1686, 0.0004], ["Si", 0.4997, 0.5014, 0.9979], ["Si", 0.6661, 0.8357, 0.9985], ["Si", 0.4975, 0.9994, 0.9993], ["Si", 0.6641, 0.3321, 0.0021], ["Si", 0.8346, 0.659, 0.9995], ["Si", 0.8305, 0.1715, 0.0013], ["C", 0.1687, 0.6696, 0.0147], ["C", 0.3328, 0.0011, 0.014], ["C", 0.1672, 0.1685, 0.0139], ["C", 0.3341, 0.5028, 0.0125], ["C", 0.5022, 0.8351, 0.0138], ["C", 0.4994, 0.3365, 0.0139], ["C", 0.6693, 0.6679, 0.0118], ["C", 0.8332, 0.0025, 0.0125], ["C", 0.6629, 0.166, 0.0145], ["C", 0.8329, 0.4981, 0.0152], ["C", 0.9987, 0.8348, 0.0111], ["C", 0.0004, 0.3334, 0.0149], ["Si", 0.1677, 0.6677, 0.0554], ["Si", 0.3333, 1.0, 0.0551], ["Si", 0.1666, 0.1667, 0.0551], ["Si", 0.3337, 0.5006, 0.0545], ["Si", 0.5004, 0.8336, 0.0549], ["Si", 0.4996, 0.3341, 0.0552], ["Si", 0.667, 0.6667, 0.0543], ["Si", 0.8332, 0.0001, 0.0547], ["Si", 0.6656, 0.1661, 0.0555], ["Si", 0.833, 0.4999, 0.0559], ["Si", 0.9996, 0.8338, 0.0543], ["Si", 0.0003, 0.3332, 0.0557], ["C", 0.1667, 0.5, 0.0688], ["C", 0.3333, 0.8333, 0.0688], ["C", 0.1667, 1.0, 0.0688], ["C", 0.3333, 0.3333, 0.0688], ["C", 0.5, 0.6667, 0.0688], ["C", 0.5, 0.1667, 0.0688], ["C", 0.6667, 0.5, 0.0688], ["C", 0.8333, 0.8333, 0.0688], ["C", 0.6667, 1.0, 0.0688], ["C", 0.8333, 0.3333, 0.0688], ["C", 0.0, 0.6667, 0.0688], ["C", 0.0, 0.1667, 0.0688], ["Si", 0.1667, 0.5, 0.1102], ["Si", 0.3333, 0.8333, 0.1102], ["Si", 0.1667, 1.0, 0.1102], ["Si", 0.3333, 0.3333, 0.1102], ["Si", 0.5, 0.6667, 0.1102], ["Si", 0.5, 0.1667, 0.1102], ["Si", 0.6667, 0.5, 0.1102], ["Si", 0.8333, 0.8333, 0.1102], ["Si", 0.6667, 1.0, 0.1102], ["Si", 0.8333, 0.3333, 0.1102], ["Si", 0.0, 0.6667, 0.1102], ["Si", 0.0, 0.1667, 0.1102], ["C", 0.1667, 0.6667, 0.124], ["C", 0.3333, 0.0, 0.124], ["C", 0.1667, 0.1667, 0.124], ["C", 0.3333, 0.5, 0.124], ["C", 0.5, 0.8333, 0.124], ["C", 0.5, 0.3333, 0.124], ["C", 0.6667, 0.6667, 0.124], ["C", 0.8333, 0.0, 0.124], ["C", 0.6667, 0.1667, 0.124], ["C", 0.8333, 0.5, 0.124], ["C", 0.0, 0.8333, 0.124], ["C", 0.0, 0.3333, 0.124], ["Si", 0.1667, 0.6667, 0.1653], ["Si", 0.3333, 0.0, 0.1653], ["Si", 0.1667, 0.1667, 0.1653], ["Si", 0.3333, 0.5, 0.1653], ["Si", 0.5, 0.8333, 0.1653], ["Si", 0.5, 0.3333, 0.1653], ["Si", 0.6667, 0.6667, 0.1653], ["Si", 0.8333, 0.0, 0.1653], ["Si", 0.6667, 0.1667, 0.1653], ["Si", 0.8333, 0.5, 0.1653], ["Si", 0.0, 0.8333, 0.1653], ["Si", 0.0, 0.3333, 0.1653], ["C", 1.0, 0.5, 0.179], ["C", 0.1667, 0.8333, 0.179], ["C", 0.0, 0.0, 0.179], ["C", 0.1667, 0.3333, 0.179], ["C", 0.3333, 0.6667, 0.179], ["C", 0.3333, 0.1667, 0.179], ["C", 0.5, 0.5, 0.179], ["C", 0.6667, 0.8333, 0.179], ["C", 0.5, 1.0, 0.179], ["C", 0.6667, 0.3333, 0.179], ["C", 0.8333, 0.6667, 0.179], ["C", 0.8333, 0.1667, 0.179], ["Si", 1.0, 0.5, 0.2204], ["Si", 0.1667, 0.8333, 0.2204], ["Si", 0.0, 0.0, 0.2204], ["Si", 0.1667, 0.3333, 0.2204], ["Si", 0.3333, 0.6667, 0.2204], ["Si", 0.3333, 0.1667, 0.2204], ["Si", 0.5, 0.5, 0.2204], ["Si", 0.6667, 0.8333, 0.2204], ["Si", 0.5, 1.0, 0.2204], ["Si", 0.6667, 0.3333, 0.2204], ["Si", 0.8333, 0.6667, 0.2204], ["Si", 0.8333, 0.1667, 0.2204], ["C", 0.1667, 0.6667, 0.2342], ["C", 0.3333, 0.0, 0.2342], ["C", 0.1667, 0.1667, 0.2342], ["C", 0.3333, 0.5, 0.2342], ["C", 0.5, 0.8333, 0.2342], ["C", 0.5, 0.3333, 0.2342], ["C", 0.6667, 0.6667, 0.2342], ["C", 0.8333, 0.0, 0.2342], ["C", 0.6667, 0.1667, 0.2342], ["C", 0.8333, 0.5, 0.2342], ["C", 0.0, 0.8333, 0.2342], ["C", 0.0, 0.3333, 0.2342], ["H", 0.1667, 0.6667, 0.2577], ["H", 0.3333, 0.0, 0.2577], ["H", 0.1667, 0.1667, 0.2577], ["H", 0.3333, 0.5, 0.2577], ["H", 0.5, 0.8333, 0.2577], ["H", 0.5, 0.3333, 0.2577], ["H", 0.6667, 0.6667, 0.2577], ["H", 0.8333, 0.0, 0.2577], ["H", 0.6667, 0.1667, 0.2577], ["H", 0.8333, 0.5, 0.2577], ["H", 0.0, 0.8333, 0.2577], ["H", 0.0, 0.3333, 0.2577], ["Si", 0.7694, 0.2113, 0.8092], ["Si", 0.9888, 0.7395, 0.8277], ["O", 0.4782, 0.4791, 0.6332], ["O", 0.6946, 0.2968, 0.7918], ["O", 0.6629, 0.8353, 0.9622], ["O", 0.4631, 0.425, 0.7495], ["O", 0.1021, 0.913, 0.8224], ["O", 0.3231, 0.314, 0.7978], ["O", 0.8317, 0.6229, 0.9625], ["O", 0.3889, 0.6335, 0.7569], ["O", 0.4922, 0.9493, 0.8835], ["Lu", 0.1469, 0.6428, 0.9373], ["O", 0.9439, 0.7097, 0.8618], ["Si", 0.0409, 0.4844, 0.8131], ["O", 0.4, 0.6322, 0.8556], ["O", 0.8777, 0.6019, 0.7356], ["Lu", 0.7112, 0.7028, 0.9326], ["O", 0.5682, 0.7246, 0.9043], ["O", 0.5759, 0.4896, 0.8352], ["O", 0.5238, 0.6967, 0.6854], ["O", 0.5046, 0.5038, 0.9621], ["O", 0.1089, 0.1642, 0.8359], ["Si", 0.6754, 0.6537, 0.821], ["O", 0.8935, 0.3542, 0.8288], ["O", 0.7494, 0.0343, 0.6867], ["O", 0.0663, 0.6458, 0.8188], ["O", 0.982, 0.1458, 0.7126], ["Lu", 0.0764, 0.2462, 0.7957], ["O", 0.8711, 0.5553, 0.6794], ["O", 0.9675, 0.2146, 0.921], ["Lu", 0.557, 0.893, 0.6655], ["O", 0.4918, 0.9934, 0.9643], ["O", 0.3586, 0.1418, 0.7549], ["O", 0.1165, 0.7849, 0.9087], ["O", 0.6732, 0.4878, 0.9195], ["O", 0.1413, 0.3485, 0.6357], ["O", 0.0671, 0.8308, 0.7011], ["O", 0.1811, 0.2462, 0.7517], ["O", 0.9987, 0.5018, 0.9675], ["Si", 0.3433, 0.0012, 0.6487], ["Lu", 0.5377, 0.8649, 0.8422], ["O", 0.0017, 0.0052, 0.6371], ["O", 0.126, 0.9831, 0.8768], ["Si", 0.9835, 0.3364, 0.6465], ["O", 0.1964, 0.862, 0.6355], ["Lu", 0.435, 0.3377, 0.9279], ["O", 0.8352, 0.6769, 0.8105], ["O", 0.6685, 0.8533, 0.6341], ["O", 0.3439, 0.1449, 0.6358], ["O", 0.6868, 0.7915, 0.8371], ["Lu", 0.9795, 0.9744, 0.6814], ["Si", 0.9175, 0.6793, 0.7049], ["O", 0.8515, 0.1899, 0.6325], ["Si", 0.1612, 0.2378, 0.7159], ["Si", 0.0792, 0.1906, 0.9416], ["O", 0.6304, 0.2547, 0.8744], ["Lu", 0.8321, 0.4067, 0.7555], ["O", 0.8982, 0.832, 0.9097], ["O", 0.1564, 0.327, 0.9644], ["O", 0.9957, 0.4834, 0.6334], ["O", 0.7897, 0.2442, 0.7263], ["Si", 0.5169, 0.5903, 0.7592], ["O", 0.3824, 0.9855, 0.6819], ["O", 0.4141, 0.8133, 0.8017], ["Lu", 0.3521, 0.5086, 0.6628], ["O", 0.3057, 0.6524, 0.9084], ["Si", 0.6386, 0.6571, 0.6993], ["O", 0.1958, 0.1861, 0.9204], ["Si", 0.1716, 0.0579, 0.8444], ["O", 0.3788, 0.4426, 0.8918], ["O", 0.8143, 0.7593, 0.6944], ["O", 0.3373, 0.1727, 0.965], ["O", 0.681, 0.114, 0.9173], ["O", 0.8252, 0.1839, 0.9661], ["Lu", 0.3336, 0.4037, 0.8428], ["O", 0.2421, 0.3877, 0.6997], ["O", 0.168, 0.4465, 0.8207], ["O", 0.5905, 0.6389, 0.79], ["O", 0.4856, 0.0009, 0.6328], ["O", 0.3359, 0.6874, 0.964], ["Si", 0.4093, 0.6095, 0.8905], ["O", 0.6651, 0.3354, 0.9659], ["Si", 0.7341, 0.5142, 0.6578], ["Si", 0.8323, 0.2318, 0.9325], ["O", 0.0227, 0.4535, 0.7778], ["O", 0.6328, 0.6765, 0.7338], ["O", 0.1913, 0.1152, 0.7016], ["O", 0.4311, 0.1296, 0.9134], ["O", 0.6119, 0.5104, 0.6817], ["Si", 0.3663, 0.7607, 0.7701], ["O", 0.3492, 0.678, 0.6367], ["O", 0.1719, 0.8316, 0.964], ["O", 0.3458, 0.1681, 0.8439], ["O", 0.6362, 0.0948, 0.8284], ["O", 0.8027, 0.6511, 0.635], ["Si", 0.343, 0.2752, 0.7651], ["O", 0.8552, 0.3941, 0.9246], ["O", 0.309, 0.8277, 0.747], ["O", 0.6782, 0.3679, 0.6375], ["Lu", 0.5673, 0.2781, 0.8342], ["Si", 0.77, 0.4622, 0.9435], ["Si", 0.556, 0.116, 0.8949], ["O", 0.9549, 0.3226, 0.6806], ["Lu", 0.5061, 0.857, 0.9329], ["O", 0.0144, 0.0374, 0.9619], ["Si", 0.0107, 0.8194, 0.8891], ["Lu", 0.2216, 0.0023, 0.932], ["O", 0.8526, 0.151, 0.7899], ["Si", 0.8547, 0.1859, 0.7027], ["Lu", 0.2756, 0.9786, 0.7225]]}, "structure_after_r2scan": {"lattice_angstrom": [[9.228, 5.328, 0.0], [-9.228, 5.328, 0.0], [0.0, 0.0, 45.69]], "sites_fractional": [["Si", 1.0, 0.5012, 0.5981], ["Si", 0.1684, 0.8362, 0.5999], ["Si", 0.0001, 0.0014, 0.6015], ["Si", 0.1651, 0.3363, 0.5987], ["Si", 0.3364, 0.6701, 0.6015], ["Si", 0.3365, 0.1661, 0.6005], ["Si", 0.4961, 0.4982, 0.5989], ["Si", 0.6685, 0.838, 0.6003], ["Si", 0.5001, 0.0004, 0.5967], ["Si", 0.6679, 0.3391, 0.6007], ["Si", 0.8281, 0.6658, 0.5999], ["Si", 0.8346, 0.1673, 0.5976], ["C", 0.1681, 0.6692, 0.5871], ["C", 0.3328, 0.0007, 0.5848], ["C", 0.1691, 0.1689, 0.5878], ["C", 0.3312, 0.5019, 0.5859], ["C", 0.5005, 0.8343, 0.5856], ["C", 0.5005, 0.3325, 0.5861], ["C", 0.6644, 0.668, 0.5862], ["C", 0.8359, 0.0017, 0.5857], ["C", 0.6675, 0.1705, 0.5866], ["C", 0.8334, 0.5022, 0.5859], ["C", 0.9988, 0.8331, 0.5876], ["C", 0.0002, 0.3348, 0.5842], ["Si", 0.1674, 0.6674, 0.5451], ["Si", 0.3328, 0.0, 0.5441], ["Si", 0.1673, 0.1672, 0.5453], ["Si", 0.3327, 0.5006, 0.5447], ["Si", 0.4997, 0.8326, 0.5446], ["Si", 0.5, 0.3326, 0.5448], ["Si", 0.6662, 0.6671, 0.5449], ["Si", 0.834, 0.9999, 0.5447], ["Si", 0.6668, 0.1679, 0.5446], ["Si", 0.8329, 0.5003, 0.5446], ["Si", 0.9995, 0.833, 0.5453], ["Si", 0.0004, 0.3335, 0.5438], ["C", 0.1667, 0.5, 0.531], ["C", 0.3333, 0.8333, 0.531], ["C", 0.1667, 1.0, 0.531], ["C", 0.3333, 0.3333, 0.531], ["C", 0.5, 0.6667, 0.531], ["C", 0.5, 0.1667, 0.531], ["C", 0.6667, 0.5, 0.531], ["C", 0.8333, 0.8333, 0.531], ["C", 0.6667, 1.0, 0.531], ["C", 0.8333, 0.3333, 0.531], ["C", 0.0, 0.6667, 0.531], ["C", 0.0, 0.1667, 0.531], ["Si", 0.1667, 0.5, 0.4896], ["Si", 0.3333, 0.8333, 0.4896], ["Si", 0.1667, 1.0, 0.4896], ["Si", 0.3333, 0.3333, 0.4896], ["Si", 0.5, 0.6667, 0.4896], ["Si", 0.5, 0.1667, 0.4896], ["Si", 0.6667, 0.5, 0.4896], ["Si", 0.8333, 0.8333, 0.4896], ["Si", 0.6667, 1.0, 0.4896], ["Si", 0.8333, 0.3333, 0.4896], ["Si", 0.0, 0.6667, 0.4896], ["Si", 0.0, 0.1667, 0.4896], ["C", 0.1667, 0.6667, 0.4758], ["C", 0.3333, 0.0, 0.4758], ["C", 0.1667, 0.1667, 0.4758], ["C", 0.3333, 0.5, 0.4758], ["C", 0.5, 0.8333, 0.4758], ["C", 0.5, 0.3333, 0.4758], ["C", 0.6667, 0.6667, 0.4758], ["C", 0.8333, 0.0, 0.4758], ["C", 0.6667, 0.1667, 0.4758], ["C", 0.8333, 0.5, 0.4758], ["C", 0.0, 0.8333, 0.4758], ["C", 0.0, 0.3333, 0.4758], ["Si", 0.1667, 0.6667, 0.4345], ["Si", 0.3333, 0.0, 0.4345], ["Si", 0.1667, 0.1667, 0.4345], ["Si", 0.3333, 0.5, 0.4345], ["Si", 0.5, 0.8333, 0.4345], ["Si", 0.5, 0.3333, 0.4345], ["Si", 0.6667, 0.6667, 0.4345], ["Si", 0.8333, 0.0, 0.4345], ["Si", 0.6667, 0.1667, 0.4345], ["Si", 0.8333, 0.5, 0.4345], ["Si", 0.0, 0.8333, 0.4345], ["Si", 0.0, 0.3333, 0.4345], ["C", 1.0, 0.5, 0.4208], ["C", 0.1667, 0.8333, 0.4208], ["C", 0.0, 0.0, 0.4208], ["C", 0.1667, 0.3333, 0.4208], ["C", 0.3333, 0.6667, 0.4208], ["C", 0.3333, 0.1667, 0.4208], ["C", 0.5, 0.5, 0.4208], ["C", 0.6667, 0.8333, 0.4208], ["C", 0.5, 1.0, 0.4208], ["C", 0.6667, 0.3333, 0.4208], ["C", 0.8333, 0.6667, 0.4208], ["C", 0.8333, 0.1667, 0.4208], ["Si", 1.0, 0.5, 0.3794], ["Si", 0.1667, 0.8333, 0.3794], ["Si", 0.0, 0.0, 0.3794], ["Si", 0.1667, 0.3333, 0.3794], ["Si", 0.3333, 0.6667, 0.3794], ["Si", 0.3333, 0.1667, 0.3794], ["Si", 0.5, 0.5, 0.3794], ["Si", 0.6667, 0.8333, 0.3794], ["Si", 0.5, 1.0, 0.3794], ["Si", 0.6667, 0.3333, 0.3794], ["Si", 0.8333, 0.6667, 0.3794], ["Si", 0.8333, 0.1667, 0.3794], ["C", 0.1667, 0.6667, 0.3656], ["C", 0.3333, 0.0, 0.3656], ["C", 0.1667, 0.1667, 0.3656], ["C", 0.3333, 0.5, 0.3656], ["C", 0.5, 0.8333, 0.3656], ["C", 0.5, 0.3333, 0.3656], ["C", 0.6667, 0.6667, 0.3656], ["C", 0.8333, 0.0, 0.3656], ["C", 0.6667, 0.1667, 0.3656], ["C", 0.8333, 0.5, 0.3656], ["C", 0.0, 0.8333, 0.3656], ["C", 0.0, 0.3333, 0.3656], ["H", 0.1667, 0.6667, 0.3421], ["H", 0.3333, 0.0, 0.3421], ["H", 0.1667, 0.1667, 0.3421], ["H", 0.3333, 0.5, 0.3421], ["H", 0.5, 0.8333, 0.3421], ["H", 0.5, 0.3333, 0.3421], ["H", 0.6667, 0.6667, 0.3421], ["H", 0.8333, 0.0, 0.3421], ["H", 0.6667, 0.1667, 0.3421], ["H", 0.8333, 0.5, 0.3421], ["H", 0.0, 0.8333, 0.3421], ["H", 0.0, 0.3333, 0.3421], ["Si", 0.9942, 0.4978, 0.0026], ["Si", 0.1679, 0.8306, 0.9996], ["Si", 0.003, 0.0053, 0.9992], ["Si", 0.166, 0.3319, 0.0001], ["Si", 0.3351, 0.668, 0.0001], ["Si", 0.3364, 0.1645, 0.0006], ["Si", 0.5009, 0.4981, 0.998], ["Si", 0.6665, 0.8319, 0.9991], ["Si", 0.4971, 0.9953, 0.999], ["Si", 0.6637, 0.3289, 0.0024], ["Si", 0.8336, 0.659, 0.0011], ["Si", 0.8295, 0.1663, 0.0008], ["C", 0.1654, 0.6638, 0.0139], ["C", 0.3322, 0.9967, 0.014], ["C", 0.1688, 0.1672, 0.0138], ["C", 0.3339, 0.4991, 0.0124], ["C", 0.5016, 0.8319, 0.0139], ["C", 0.4994, 0.3331, 0.0141], ["C", 0.6677, 0.6652, 0.0127], ["C", 0.8336, 0.9999, 0.0128], ["C", 0.6631, 0.1626, 0.0143], ["C", 0.83, 0.4955, 0.0162], ["C", 0.9995, 0.8335, 0.012], ["C", 0.9992, 0.3322, 0.0138], ["Si", 0.1668, 0.6664, 0.0552], ["Si", 0.3332, 0.9992, 0.0549], ["Si", 0.1671, 0.1667, 0.055], ["Si", 0.3337, 0.4997, 0.0545], ["Si", 0.5004, 0.8332, 0.0549], ["Si", 0.4996, 0.3335, 0.0551], ["Si", 0.6664, 0.6662, 0.0546], ["Si", 0.8332, 0.9997, 0.0547], ["Si", 0.6654, 0.1653, 0.0553], ["Si", 0.8325, 0.4991, 0.0563], ["Si", 0.0, 0.834, 0.0545], ["Si", 1.0, 0.3331, 0.0552], ["C", 0.1667, 0.5, 0.0688], ["C", 0.3333, 0.8333, 0.0688], ["C", 0.1667, 1.0, 0.0688], ["C", 0.3333, 0.3333, 0.0688], ["C", 0.5, 0.6667, 0.0688], ["C", 0.5, 0.1667, 0.0688], ["C", 0.6667, 0.5, 0.0688], ["C", 0.8333, 0.8333, 0.0688], ["C", 0.6667, 1.0, 0.0688], ["C", 0.8333, 0.3333, 0.0688], ["C", 0.0, 0.6667, 0.0688], ["C", 0.0, 0.1667, 0.0688], ["Si", 0.1667, 0.5, 0.1102], ["Si", 0.3333, 0.8333, 0.1102], ["Si", 0.1667, 1.0, 0.1102], ["Si", 0.3333, 0.3333, 0.1102], ["Si", 0.5, 0.6667, 0.1102], ["Si", 0.5, 0.1667, 0.1102], ["Si", 0.6667, 0.5, 0.1102], ["Si", 0.8333, 0.8333, 0.1102], ["Si", 0.6667, 1.0, 0.1102], ["Si", 0.8333, 0.3333, 0.1102], ["Si", 0.0, 0.6667, 0.1102], ["Si", 0.0, 0.1667, 0.1102], ["C", 0.1667, 0.6667, 0.124], ["C", 0.3333, 0.0, 0.124], ["C", 0.1667, 0.1667, 0.124], ["C", 0.3333, 0.5, 0.124], ["C", 0.5, 0.8333, 0.124], ["C", 0.5, 0.3333, 0.124], ["C", 0.6667, 0.6667, 0.124], ["C", 0.8333, 0.0, 0.124], ["C", 0.6667, 0.1667, 0.124], ["C", 0.8333, 0.5, 0.124], ["C", 0.0, 0.8333, 0.124], ["C", 0.0, 0.3333, 0.124], ["Si", 0.1667, 0.6667, 0.1653], ["Si", 0.3333, 0.0, 0.1653], ["Si", 0.1667, 0.1667, 0.1653], ["Si", 0.3333, 0.5, 0.1653], ["Si", 0.5, 0.8333, 0.1653], ["Si", 0.5, 0.3333, 0.1653], ["Si", 0.6667, 0.6667, 0.1653], ["Si", 0.8333, 0.0, 0.1653], ["Si", 0.6667, 0.1667, 0.1653], ["Si", 0.8333, 0.5, 0.1653], ["Si", 0.0, 0.8333, 0.1653], ["Si", 0.0, 0.3333, 0.1653], ["C", 1.0, 0.5, 0.179], ["C", 0.1667, 0.8333, 0.179], ["C", 0.0, 0.0, 0.179], ["C", 0.1667, 0.3333, 0.179], ["C", 0.3333, 0.6667, 0.179], ["C", 0.3333, 0.1667, 0.179], ["C", 0.5, 0.5, 0.179], ["C", 0.6667, 0.8333, 0.179], ["C", 0.5, 1.0, 0.179], ["C", 0.6667, 0.3333, 0.179], ["C", 0.8333, 0.6667, 0.179], ["C", 0.8333, 0.1667, 0.179], ["Si", 1.0, 0.5, 0.2204], ["Si", 0.1667, 0.8333, 0.2204], ["Si", 0.0, 0.0, 0.2204], ["Si", 0.1667, 0.3333, 0.2204], ["Si", 0.3333, 0.6667, 0.2204], ["Si", 0.3333, 0.1667, 0.2204], ["Si", 0.5, 0.5, 0.2204], ["Si", 0.6667, 0.8333, 0.2204], ["Si", 0.5, 1.0, 0.2204], ["Si", 0.6667, 0.3333, 0.2204], ["Si", 0.8333, 0.6667, 0.2204], ["Si", 0.8333, 0.1667, 0.2204], ["C", 0.1667, 0.6667, 0.2342], ["C", 0.3333, 0.0, 0.2342], ["C", 0.1667, 0.1667, 0.2342], ["C", 0.3333, 0.5, 0.2342], ["C", 0.5, 0.8333, 0.2342], ["C", 0.5, 0.3333, 0.2342], ["C", 0.6667, 0.6667, 0.2342], ["C", 0.8333, 0.0, 0.2342], ["C", 0.6667, 0.1667, 0.2342], ["C", 0.8333, 0.5, 0.2342], ["C", 0.0, 0.8333, 0.2342], ["C", 0.0, 0.3333, 0.2342], ["H", 0.1667, 0.6667, 0.2577], ["H", 0.3333, 0.0, 0.2577], ["H", 0.1667, 0.1667, 0.2577], ["H", 0.3333, 0.5, 0.2577], ["H", 0.5, 0.8333, 0.2577], ["H", 0.5, 0.3333, 0.2577], ["H", 0.6667, 0.6667, 0.2577], ["H", 0.8333, 0.0, 0.2577], ["H", 0.6667, 0.1667, 0.2577], ["H", 0.8333, 0.5, 0.2577], ["H", 0.0, 0.8333, 0.2577], ["H", 0.0, 0.3333, 0.2577], ["Si", 0.7786, 0.1721, 0.8016], ["Si", 0.988, 0.7018, 0.8332], ["O", 0.4785, 0.4773, 0.6335], ["O", 0.7133, 0.2709, 0.7871], ["O", 0.6648, 0.8263, 0.9629], ["O", 0.4609, 0.3806, 0.7497], ["O", 0.1062, 0.872, 0.8259], ["O", 0.319, 0.2702, 0.7982], ["O", 0.831, 0.6245, 0.9655], ["O", 0.3646, 0.5672, 0.7604], ["O", 0.4957, 0.9251, 0.8803], ["Lu", 0.1515, 0.62, 0.9373], ["O", 0.9267, 0.6927, 0.866], ["Si", 0.0794, 0.4754, 0.8168], ["O", 0.408, 0.6033, 0.8568], ["O", 0.8834, 0.597, 0.7372], ["Lu", 0.7231, 0.6948, 0.934], ["O", 0.5767, 0.7116, 0.9053], ["O", 0.5809, 0.4511, 0.8343], ["O", 0.5308, 0.7007, 0.6855], ["O", 0.5101, 0.4969, 0.9623], ["O", 0.1149, 0.1266, 0.8387], ["Si", 0.6799, 0.6139, 0.8194], ["O", 0.9255, 0.3189, 0.8181], ["O", 0.7329, 0.0596, 0.6926], ["O", 0.066, 0.6025, 0.8331], ["O", 0.9921, 0.1265, 0.7072], ["Lu", 0.0812, 0.2069, 0.7996], ["O", 0.8575, 0.5349, 0.6806], ["O", 0.9707, 0.1919, 0.9205], ["Lu", 0.5666, 0.9027, 0.6671], ["O", 0.4917, 0.9827, 0.9639], ["O", 0.3457, 0.0938, 0.7569], ["O", 0.1243, 0.7579, 0.9089], ["O", 0.7064, 0.4886, 0.9217], ["O", 0.1439, 0.3469, 0.6358], ["O", 0.0685, 0.8022, 0.6999], ["O", 0.1786, 0.2126, 0.7512], ["O", 0.9692, 0.4991, 0.9666], ["Si", 0.3452, 0.9964, 0.6492], ["Lu", 0.5302, 0.8253, 0.8384], ["O", 0.0045, 0.0029, 0.6367], ["O", 0.1402, 0.9606, 0.8795], ["Si", 0.9863, 0.334, 0.6467], ["O", 0.1951, 0.8601, 0.6361], ["Lu", 0.4662, 0.3277, 0.93], ["O", 0.8443, 0.6336, 0.8124], ["O", 0.6741, 0.858, 0.6351], ["O", 0.3455, 0.1413, 0.6368], ["O", 0.6839, 0.7518, 0.8338], ["Lu", 0.9997, 0.9525, 0.6795], ["Si", 0.912, 0.6612, 0.7054], ["O", 0.852, 0.1874, 0.6334], ["Si", 0.1703, 0.213, 0.7149], ["Si", 0.0889, 0.1811, 0.9416], ["O", 0.6417, 0.2245, 0.8703], ["Lu", 0.8853, 0.4317, 0.7603], ["O", 0.9252, 0.8314, 0.9153], ["O", 0.154, 0.3221, 0.9638], ["O", 0.9944, 0.4797, 0.6339], ["O", 0.8763, 0.2774, 0.7332], ["Si", 0.5048, 0.5449, 0.7591], ["O", 0.3822, 0.9697, 0.682], ["O", 0.3753, 0.7451, 0.8023], ["Lu", 0.3537, 0.5057, 0.6634], ["O", 0.3089, 0.6198, 0.9095], ["Si", 0.6367, 0.6495, 0.6993], ["O", 0.2114, 0.1793, 0.9219], ["Si", 0.1812, 0.0223, 0.8462], ["O", 0.4041, 0.4259, 0.8934], ["O", 0.8155, 0.7503, 0.697], ["O", 0.3481, 0.1633, 0.9653], ["O", 0.6844, 0.0883, 0.9158], ["O", 0.8245, 0.1723, 0.9654], ["Lu", 0.3504, 0.3743, 0.8451], ["O", 0.2574, 0.366, 0.6997], ["O", 0.19, 0.4175, 0.823], ["O", 0.5998, 0.5919, 0.7879], ["O", 0.4876, 0.9992, 0.6331], ["O", 0.3367, 0.6793, 0.9644], ["Si", 0.4213, 0.588, 0.8919], ["O", 0.6713, 0.3337, 0.9663], ["Si", 0.7291, 0.5056, 0.6574], ["Si", 0.8348, 0.2097, 0.9311], ["O", 0.1082, 0.5297, 0.7812], ["O", 0.6126, 0.6416, 0.7335], ["O", 0.201, 0.0874, 0.7024], ["O", 0.4457, 0.1135, 0.9118], ["O", 0.6083, 0.5054, 0.6809], ["Si", 0.2978, 0.668, 0.7724], ["O", 0.3476, 0.673, 0.6372], ["O", 0.1704, 0.8203, 0.964], ["O", 0.3545, 0.1288, 0.8439], ["O", 0.647, 0.0629, 0.8226], ["O", 0.807, 0.6477, 0.6359], ["Si", 0.3364, 0.2336, 0.7651], ["O", 0.8614, 0.3713, 0.924], ["O", 0.2795, 0.7616, 0.7468], ["O", 0.675, 0.3613, 0.6372], ["Lu", 0.571, 0.2345, 0.8298], ["Si", 0.803, 0.4611, 0.9468], ["Si", 0.5627, 0.091, 0.8922], ["O", 0.9705, 0.3264, 0.6811], ["Lu", 0.5094, 0.8423, 0.9335], ["O", 0.0198, 0.0335, 0.9629], ["Si", 0.017, 0.8004, 0.8923], ["Lu", 0.2345, 0.9918, 0.9318], ["O", 0.8629, 0.1058, 0.7847], ["Si", 0.8788, 0.1945, 0.7047], ["Lu", 0.2728, 0.9338, 0.7239]]}, "definitions": "The barrier for holes is the channel's valence edge less the insulator's, and that for electrons is the insulator's conduction edge less the channel's. By our own rule, the glass's valence edge passes over one filled level for every 20 anions, which in oxides usually puts it 0.2 to 0.7 eV under the highest, and with nitrogen can put it further. Its conduction edge passes over up to as many empty levels that are spread over fewer than ten atoms.", "notes_on_the_results": {"known_limit": "Against 12 measured cases on GaN and SiC, ten of this method's conduction edges were within about 0.8 eV, as often high as low. MgO's was about 3 eV too low, and that of an oxide of Al and Ti 1.5 eV too high. So a change in the barrier for electrons between insulators was no better than predicting none. "}, "run_times": ["r²SCAN and HSE06 on the channel's crystal (8 atoms): 8 s on 16 vCPUs (Intel Xeon).", "melt, quench and vibrations of the glass with PET-MAD, 6 runs (112 atoms): 2,171 to 2,714 s each on 4 vCPUs (AMD EPYC).", "r²SCAN relaxation of the glass in the DFT code, 6 runs (112 atoms): 118 to 541 s each on 16 vCPUs (AMD EPYC, Intel Xeon).", "levels of the glass in the DFT code, once with HSE06 and twice with dielectric-dependent PBE0, 6 runs (112 atoms): 405 to 1,145 s each on 16 vCPUs (AMD EPYC, Intel Xeon).", "melt and quench of the insulator on the channel with PET-MAD, 10 runs (278 atoms): 935 to 1,699 s each on 16 vCPUs (AMD EPYC, Intel Xeon).", "r²SCAN relaxation of the stack in the DFT code, 10 runs (374 atoms): 175 to 424 s each on 16 vCPUs (AMD EPYC, Intel Xeon)."]}